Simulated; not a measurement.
{"material": "amorphous SrTiO₃", "nominal_atomic_percent": {"O": 60.0, "Sr": 20.0, "Ti": 20.0}, "how_its_cells_were_made": "The learned potential PET-MAD-S 1.6 cooled 6 melts of about 100 atoms (starting temperature 3400 to 4200 K) at 75 to 93 K/ps, with its pressure corrected to DFT's, to 45% of their starting temperature, and then to 300 K in a few ps. VASP, in r²SCAN+rVV10 without spin, then relaxed each glass's atoms and volume at 0 K. Springs kept the hot anions from pairing. So fast a quench leaves more disorder than a real glass has, and the composition may really crystallise or unmix.", "cell": "Number 4 of 6. One cell's values scatter about the glass's.", "atoms_in_the_cell": {"O": 60, "Sr": 20, "Ti": 20}, "structure": {"method": "A learned potential's quench, last relaxed in r²SCAN+rVV10 by our DFT code.", "cubic_cell_side_angstrom": 11.343, "positions_angstrom": {"O": [[6.0, 4.0, 7.57], [7.13, 4.79, 4.03], [7.61, 9.16, 6.3], [1.85, 1.94, 11.27], [5.67, 7.27, 3.57], [0.1, 6.03, 7.34], [10.54, 1.81, 6.26], [4.56, 7.94, 0.33], [2.63, 9.59, 1.65], [2.41, 4.95, 10.36], [8.4, 5.53, 6.66], [3.45, 2.52, 8.96], [8.9, 0.06, 4.47], [7.32, 0.31, 2.09], [3.09, 3.06, 4.24], [0.83, 0.29, 4.06], [5.4, 10.15, 7.74], [3.13, 10.88, 6.2], [2.61, 5.41, 7.56], [1.58, 7.35, 9.24], [5.56, 9.93, 1.99], [0.54, 3.58, 8.77], [4.59, 7.54, 8.75], [4.46, 0.59, 0.96], [5.74, 3.99, 11.33], [1.03, 5.09, 4.94], [4.92, 4.79, 5.27], [6.09, 6.65, 6.44], [0.18, 8.57, 11.3], [5.47, 2.42, 2.89], [6.67, 2.0, 9.43], [7.89, 8.66, 1.43], [9.87, 4.16, 3.87], [1.35, 8.18, 6.29], [1.3, 7.05, 2.63], [10.84, 9.35, 4.03], [10.38, 10.63, 1.66], [10.97, 5.89, 10.19], [10.54, 1.59, 11.18], [7.11, 8.2, 8.74], [5.27, 1.34, 6.83], [1.28, 4.35, 2.12], [7.65, 2.95, 6.0], [1.03, 0.75, 8.89], [5.44, 11.23, 4.32], [8.1, 0.92, 7.62], [6.1, 9.86, 10.66], [9.05, 7.18, 4.11], [3.24, 10.12, 10.39], [4.8, 8.76, 5.7], [8.81, 5.71, 1.69], [8.19, 2.51, 0.9], [2.99, 6.71, 4.77], [10.1, 1.59, 2.61], [8.48, 11.07, 11.12], [6.47, 6.43, 10.45], [10.09, 10.56, 6.98], [3.88, 5.08, 2.54], [8.62, 3.92, 9.95], [9.9, 8.26, 8.75]], "Sr": [[2.94, 9.03, 8.11], [0.6, 2.69, 3.73], [10.03, 8.16, 6.15], [10.23, 8.07, 2.01], [7.17, 9.21, 3.89], [10.41, 4.1, 0.66], [2.05, 9.12, 4.03], [0.9, 0.07, 6.56], [4.78, 0.47, 9.58], [9.96, 2.02, 8.97], [10.33, 4.23, 6.24], [1.04, 10.96, 0.08], [8.36, 10.14, 8.87], [8.47, 6.17, 9.05], [6.22, 6.2, 1.48], [4.65, 5.09, 9.28], [7.98, 2.4, 3.52], [3.57, 3.14, 0.88], [2.28, 7.18, 0.39], [3.57, 3.26, 6.65]], "Ti": [[10.57, 11.05, 3.46], [4.82, 6.93, 5.03], [9.4, 0.92, 0.98], [6.69, 2.24, 7.48], [9.22, 0.55, 6.2], [7.19, 10.13, 0.8], [5.52, 0.48, 2.49], [1.76, 2.28, 9.55], [4.08, 9.81, 0.68], [4.85, 10.87, 6.06], [11.22, 7.68, 9.8], [1.97, 5.55, 3.29], [1.58, 6.36, 6.28], [6.23, 8.44, 7.14], [1.26, 5.35, 9.03], [5.7, 7.99, 10.07], [8.76, 5.54, 3.48], [6.91, 4.81, 6.01], [7.24, 3.12, 10.81], [4.57, 3.85, 3.72]]}}, "density": {"method": "The volume that VASP's r²SCAN+rVV10 gave after the learned potential's quench.", "known_error": "It was 4% from the measured density (root mean square) in 45 oxide glasses and dense films.", "g_per_cm3": 4.18}, "thermal_conductivity": {"method": "Calculated by the harmonic theory of Allen and Feldman, in r²SCAN+rVV10 without spin, by our plane-wave PAW DFT code. That relaxed the cell's atoms again at its volume, to 0.003 eV/Å, and found its force constants by perturbation theory, at 500 eV and Γ. They were interpolated to 4×4×4 wavevectors, with the long-ranged forces of the Born charges. A mode's diffusivity sums its couplings to the others by the heat flux, and we gave that sum's delta function a Gaussian's standard deviation of 0.97 meV, which is four spacings of the lower half of the modes. The modes have Bose–Einstein statistics, and the structure is frozen at every temperature. Anharmonicity, the long free paths of sound waves, any electrons' heat and a film's interfaces are left out.", "known_error": "It usually reads low, and it failed its check on films. For about 55 bulk oxide glasses at room temperature, it gave a median 0.8 of the measured value, and 0.65 to 1.1 for eight in ten. About a quarter of those were measured as diffusivities, which we multiplied by our own heat capacities. For 19 oxide and nitride films the median was 0.8 too, but that range was 0.5 to 1.6, and it predicted the changes between one laboratory's films no better than assuming none. In–Zn and In–Ga–Zn oxides read 0.45 to 0.75, and no oxide of Hf or Zr could be checked. Other temperatures are nearly unchecked, and the cold values can be much lower still, as Si₃N₄'s was at 100 K.", "at_300_k_w_per_m_k": 0.697, "along_x_y_and_z_at_300_k_w_per_m_k": [0.624, 0.733, 0.734], "by_temperature_w_per_m_k": {"100 K": 0.405, "150 K": 0.522, "200 K": 0.601, "250 K": 0.657, "300 K": 0.697, "400 K": 0.748, "500 K": 0.778, "600 K": 0.795}}, "dielectric_response": {"method": "Perturbation theory in r²SCAN+rVV10 by our DFT code, on a shifted 2×2×2 mesh, with the ions' part from the harmonic modes at Γ. One soft mode can dominate that part in a cell.", "known_error": "These weren't themselves checked against measurements. In 356 oxide cells both constants were a median 2% above those of a method in VASP, whose static constant erred by about 25% against measured oxides. That one was 1.6 to 1.8 times too high for five of nine films with much La or Zr, and only 0.4 to 0.6 of the four highest measured constants, those of Nb₂O₅, SrTa₂O₆, LaLuO₃ and a bismuth borate.", "electronic_dielectric_constant": 3.75, "static_dielectric_constant": 14.8, "mean_born_charges_e": {"O": -2.2, "Sr": 2.59, "Ti": 4.02}}, "run_times": ["r²SCAN+rVV10 relaxation, perturbation theory with a field and Allen–Feldman sums in our DFT code (100 atoms): 940 s on 16 vCPUs (Intel Xeon)."]}